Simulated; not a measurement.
{"what": "the Al 2p, O 1s and Si 2p XPS lines at a defect", "defect": "a dangling bond on Si, backed by one Ge, one O and one Si", "passivant": "Al in place of the Si", "place": "0.6 Å into the Si₀.₇₅Ge₀.₂₅ from interface 1, the upper (001) face of Si₀.₇₅Ge₀.₂₅ under SiO₂", "stack": "HfO₂/SiO₂ on Si₀.₇₅Ge₀.₂₅(001)", "series": ["XPS lines: one dangling bond's passivants (at H102, a dangling bond on Si, backed by one Ge, one O and one Si) in a stack of HfO₂/SiO₂ on Si₀.₇₅Ge₀.₂₅(001), by the passivant", "XPS lines: Al in place of the Si on the dangling bonds in a stack of HfO₂/SiO₂ on Si₀.₇₅Ge₀.₂₅(001)", "XPS lines: Al in place of the X (X is the site's own atom), at the dangling bond that H102 leaves in a stack of HfO₂/SiO₂ on Si(001), and in stacks of the same bonding, by the channel's share of Ge"], "model": "The clean cell has 289 atoms and is 10.9 × 10.9 Å in the plane. It repeats 16 Å of Si₀.₇₅Ge₀.₂₅, 6 Å of amorphous SiO₂, 10 Å of amorphous HfO₂ and 6 Å of amorphous SiO₂, with no vacuum. The cell is a periodic stack of 16 Å of Si₀.₇₅Ge₀.₂₅(001), at Si's r²SCAN lattice in the plane, and 10 Å of amorphous HfO₂, of about 9.5 g/cm³, with 6 Å of amorphous SiO₂ between them on each side. The alloy is ordered, and its outermost plane on each face is all Si. The channel's two faces have 24 Si–O and 4 Si–H bonds, and 2 Si–Si between their own atoms. The film has just enough oxygen to close every shell. The learned potentials NEP89 and PET-MAD melted the film and cooled it over about 160 ps, with restraints that kept the faces' chosen bonds, the layers and a small dipole, and kept it from crystallising. It was chosen from several such quenches for a clean gap and a weak field in the channel, in r²SCAN, as HfO₂/SiO₂ on Si(001), whose elements were then changed. r²SCAN made and undid 12 defects in it, to let it settle, and relaxed its atoms and its period. A real interface has many local structures, and this is only one model.", "method": "XPS binding energies by ΔSCF in VASP 6.6.1, with plane waves to 420 eV and PAW potentials, in the screened hybrid HSE06, the meta-GGA r²SCAN and the GGA PBEsol, each self-consistent. A binding energy is the total energy with one core electron taken from one atom, less the ground state's, with the atoms held. The valence electrons relax about the hole. The hole is spherical and has no spin, and the other core electrons are frozen, so there are no multiplets, spin–orbit splittings, satellites or widths. The structures were relaxed beforehand in our DFT code's HSE06. The runs have the one k-point (¼, ¼, ¼). The electron leaves the cell, and the hole's periodic images are removed by this study's own solution of Komsa and Pasquarello's model, with the layers' calculated optical permittivities. That leaves a lone hole at its nearest interface, with the thick layer on each side going on for ever, and with any layer of under 8.5 Å between them as it is. No layer has free carriers. The defect has the lowest form that a search found near its site, from starts that were built by rule or proposed by learned potentials. It's named as it was built, and its bonds show what it became. Only a few of the added and near atoms have a hole. Most near ones were picked for a bond to an added atom or for the largest change of their potential in our DFT code, so they aren't typical. Each charge has the spin that a search for lower electronic states found in our DFT code, and keeps it with the hole. Of the charges that stayed at the defect, those given are up to three that HSE06 has lowest as the Fermi level crosses the gap of Si₀.₇₅Ge₀.₂₅, with the one at its top, and the neutral one of a bare O vacancy. None under −4 was tried, and those over +4 only for some impurities and added protons. The defect's own images are removed by that model too, with static permittivities, and its cell is lined up with the clean stack at the far atoms. The PAW files are Al_GW, Ge_d_GW, H, Hf_sv_GW, O and Si_GW. VASP's warning from BRMIX comes once, as a charged cell's run starts from neutral atoms' densities, and is harmless there. Where mixing didn't settle, a run went on by direct minimisation, and any error from FEXCP is that first try's.", "known_errors": "Against measurements, this study's HSE06 values (r²SCAN's at metals) were off on average by 0.32 eV (28.4%) in 55 shifts of atoms at interfaces or defects (with the right sign in 50 of the 51 of 0.3 eV or more), 0.33 eV (12.1%) in 16 shifts between layers (with the right sign in 16 of the 16 of 0.3 eV or more) and 0.42 eV (42% of a typical shift of 1 eV) in 38 lines counted from another element's or from a metal's Fermi level. Our marks are 25% with nine right signs in ten for each of the first two groups, and 0.5 eV for the third. By those, the first misses. Without GeO₂'s values, whose miss led us to change Ge's PAW file, the first group was 0.29 eV (26.6%) off, and the first misses. 49 more measured values have no calculated one. A measured peak's assignment to a bonding is itself often inferred, and some were measured on another shell, as Ga's and Ge's 3d. Of the shifts in the first two groups, O's 12 were 0.50 eV (32.1%) off; Si's 36 were 0.20 eV (10.8%) off. As a test of the frozen core, HSE06's shifts between gas molecules were set against all-electron ΔSCF in PySCF: Al 2p was, on average over 2 shifts, 0.15 eV (12%) off; O 1s was, on average over 15 shifts, 0.02 eV (1%) off; Si 2p was, on average over 5 shifts, 0.26 eV (12%) too large. In r²SCAN, a cell of twice the area moved six shifts in three clean stacks by up to 0.04 eV (4% of a shift of 1 eV), and a 4 × 4 mesh of k-points by up to 0.01. A shift between two layers includes this model's interface dipole. Its error can only be judged from the band offsets, which have the functional's own error too. In our DFT code's HSE06 its barrier for holes from amorphous HfO₂ into amorphous SiO₂, as a mean over its interfaces, is 0.54 eV (53%) under the median of 2 laboratories' measurements. Over this study's defects the size checks average 0.02, 0.03 and 0.07 eV at charges 0, ±1 and ±2 (about 9, 3 and 6% of the initial-state changes), though far-reaching forms have none. At ±3 and ±4, where few have one, the correction for the defect's images averages 0.4 eV (25%). No higher charge has one, so those are the least sure. ", "notes": ["A hole and its periodic images can pull an empty level under the filled ones, and the lowest state then has electrons in that level, which sudden photoemission need not put there. Where that happened or was likely, or the run didn't settle, the value is instead that of the state which direct minimisation reaches from the ground state's orbitals, with no empty bands, of which VASP warns. That is so in r²SCAN and PBEsol for O212 in the clean stack, O247 in the clean stack and O142 in the clean stack."], "conventions": "A shift is positive where the binding energy is higher, and counts from a layer's mean line in the clean stack: O 1s from that of the amorphous SiO₂ between interfaces 1 and 2 and Si 2p from that of the Si₀.₇₅Ge₀.₂₅. A mean line is that of the layer's regular inner atoms, with their mean initial state and the mean screening of up to three of them. A shift's initial-state part is that of the core's Kohn–Sham level in the ground state, and its final-state part is the rest, which comes from how the hole is screened. Each binding energy is calculated as a difference from the same line in a gas, and put on an absolute scale by the measured Al 2p at 79.33 eV in Al(C₅H₇O₂)₃ (as given in Schaaf, Lawrence Berkeley Laboratory preprint LBL-4176, 1975, on an old scale that is probably about 0.2 eV low), O 1s at 539.9 eV in H₂O (as given in Huang, J. Chem. Theory Comput., 20, 7990, 2024) and Si 2p at 107.3 eV in SiH₄ (as given in Ozaki, arXiv:1607.05544, 2016). A shift uses no measured value. The valence edge of Si₀.₇₅Ge₀.₂₅ is its bulk's, at the layer's middle in the clean stack, in each functional's own bands, and a crystal's includes spin–orbit coupling. Its distance from this cell's last filled level is our DFT code's, with r²SCAN's for PBEsol. A measurement from the Fermi level is higher by that level's height over the edge. An IAO charge is an atom's charge in our DFT code's intrinsic atomic orbitals, in HSE06, without the hole. Atoms keep their numbers in the clean stack. A depth counts from the plane that divides two layers, which an interface's own atoms can lie on either side of. Interface 1 is the upper (001) face of Si₀.₇₅Ge₀.₂₅ under SiO₂. Interface 2 is the first interface of SiO₂ with HfO₂. Interface 3 is the second interface of SiO₂ with HfO₂. Interface 4 is the lower (001) face of Si₀.₇₅Ge₀.₂₅ under SiO₂. Added atoms follow the last. A change is an atom's binding energy with the defect, less its own in the clean stack. Places in Å count from the defect's centre, with z across the layers.", "mean_lines_of_the_clean_stack": [{"line": "Si 2p", "layer": "Si₀.₇₅Ge₀.₂₅", "inner_atoms": 48, "of_which_a_hole_counts_in_the_mean": 1, "shift_eV": "the zero", "Si 2p binding energy from the valence edge of Si₀.₇₅Ge₀.₂₅, eV": {"HSE06": 99.41, "r²SCAN": 99.54, "PBEsol": 99.83}, "standard_deviation_of_their_initial_state_shifts_in_PBEsol_eV": 0.08, "slope_of_the_layer's_initial_state_shifts_along_z_in_PBEsol_eV_per_nm": 0.04, "part of the line that is screening by the other layers, in the continuum model, eV": 0.02}, {"line": "Si 2p", "layer": "amorphous SiO₂ between interfaces 1 and 2", "inner_atoms": 9, "of_which_a_hole_counts_in_the_mean": 3, "shift_eV": {"HSE06": 3.74, "r²SCAN": 3.82, "PBEsol": 3.44}, "Si 2p binding energy from the valence edge of Si₀.₇₅Ge₀.₂₅, eV": {"HSE06": 103.14, "r²SCAN": 103.36, "PBEsol": 103.27}, "standard_deviation_of_their_initial_state_shifts_in_PBEsol_eV": 0.21, "slope_of_the_layer's_initial_state_shifts_along_z_in_PBEsol_eV_per_nm": -0.34, "part of the line that is screening by the other layers, in the continuum model, eV": -0.55}, {"line": "O 1s", "layer": "amorphous SiO₂ between interfaces 1 and 2", "inner_atoms": 14, "of_which_a_hole_counts_in_the_mean": 3, "shift_eV": "the zero", "O 1s binding energy from the valence edge of Si₀.₇₅Ge₀.₂₅, eV": {"HSE06": 532.23, "r²SCAN": 532.53, "PBEsol": 532.67}, "standard_deviation_of_their_initial_state_shifts_in_PBEsol_eV": 0.16, "slope_of_the_layer's_initial_state_shifts_along_z_in_PBEsol_eV_per_nm": -0.34, "part of the line that is screening by the other layers, in the continuum model, eV": -0.55}, {"line": "O 1s", "layer": "amorphous HfO₂", "inner_atoms": 27, "of_which_a_hole_counts_in_the_mean": 3, "shift_eV": {"HSE06": -1.34, "r²SCAN": -1.39, "PBEsol": -1.31}, "O 1s binding energy from the valence edge of Si₀.₇₅Ge₀.₂₅, eV": {"HSE06": 530.89, "r²SCAN": 531.14, "PBEsol": 531.36}, "standard_deviation_of_their_initial_state_shifts_in_PBEsol_eV": 0.23, "slope_of_the_layer's_initial_state_shifts_along_z_in_PBEsol_eV_per_nm": 0.02, "part of the line that is screening by the other layers, in the continuum model, eV": 0.01}, {"line": "Si 2p", "layer": "amorphous SiO₂ between interfaces 3 and 4", "inner_atoms": 8, "of_which_a_hole_counts_in_the_mean": 3, "shift_eV": {"HSE06": 3.93, "r²SCAN": 4.02, "PBEsol": 3.61}, "Si 2p binding energy from the valence edge of Si₀.₇₅Ge₀.₂₅, eV": {"HSE06": 103.34, "r²SCAN": 103.55, "PBEsol": 103.44}, "standard_deviation_of_their_initial_state_shifts_in_PBEsol_eV": 0.53, "slope_of_the_layer's_initial_state_shifts_along_z_in_PBEsol_eV_per_nm": -0.11, "part of the line that is screening by the other layers, in the continuum model, eV": -0.56}, {"line": "O 1s", "layer": "amorphous SiO₂ between interfaces 3 and 4", "inner_atoms": 16, "of_which_a_hole_counts_in_the_mean": 3, "shift_eV": {"HSE06": 0.05, "r²SCAN": 0.04, "PBEsol": 0.03}, "O 1s binding energy from the valence edge of Si₀.₇₅Ge₀.₂₅, eV": {"HSE06": 532.28, "r²SCAN": 532.57, "PBEsol": 532.7}, "standard_deviation_of_their_initial_state_shifts_in_PBEsol_eV": 0.33, "slope_of_the_layer's_initial_state_shifts_along_z_in_PBEsol_eV_per_nm": -0.11, "part of the line that is screening by the other layers, in the continuum model, eV": -0.55}], "the_same_atoms_in_the_clean_stack": [{"atom": "O97", "place": "0.1 Å into the Si₀.₇₅Ge₀.₂₅ from interface 1", "bonds_angstrom": {"Si94": 1.649, "Si91": 1.66}, "bond_angles_degrees": [144], "iao_charge": -0.89, "O 1s shift, eV": {"HSE06": -1.02, "r²SCAN": -0.99, "PBEsol": -0.98}, "parts_of_PBEsol's_shift_eV": {"initial_state": 0.07, "final_state": -1.05}}, {"atom": "Si88", "place": "1.8 Å into the Si₀.₇₅Ge₀.₂₅ from interface 1", "bonds_angstrom": {"Si91": 2.32, "Si75": 2.356, "Si96": 2.364, "Ge80": 2.405}, "iao_charge": -0.14, "Si 2p shift, eV": {"HSE06": -0.14, "r²SCAN": -0.14, "PBEsol": -0.14}, "parts_of_PBEsol's_shift_eV": {"initial_state": -0.25, "final_state": 0.11}}], "with_the_defect": [{"charge": "0", "net_spin_moment_mu_B": 0, "Fermi levels at which our DFT code's HSE06 has it lowest of the charges that stayed at the defect, in eV over the valence edge of Si₀.₇₅Ge₀.₂₅ where that layer comes nearest, in a gap of 0.91 eV": [0.0, 0.91], "place": "0.7 Å into the Si₀.₇₅Ge₀.₂₅ from interface 1", "new_bonds_angstrom": {"Ge81–Al290": 2.39, "Si88–Al290": 2.37, "O97–Al290": 1.7}, "atoms_with_a_hole": [{"atom": "Al290", "which": "added", "place": "0.7 Å into the Si₀.₇₅Ge₀.₂₅ from interface 1", "bonds_angstrom": {"O97": 1.702, "Si88": 2.372, "Ge81": 2.388}, "bond_angles_degrees": [113, 115, 116], "iao_charge": 0.73, "Al 2p binding energy from the valence edge of Si₀.₇₅Ge₀.₂₅, eV": {"HSE06": 73.48, "r²SCAN": 73.58, "PBEsol": 73.85}}, {"atom": "O97", "which": "bonded to the added Al", "place": "at interface 1", "bonds_angstrom": {"Si94": 1.623, "Al290": 1.702}, "bond_angles_degrees": [139], "iao_charge": -0.92, "O 1s shift, eV": {"HSE06": -1.67, "r²SCAN": -1.64, "PBEsol": -1.61}, "parts_of_PBEsol's_shift_eV": {"initial_state": -0.54, "final_state": -1.07}, "change_eV": {"HSE06": -0.65, "r²SCAN": -0.65, "PBEsol": -0.63}, "parts_of_PBEsol's_change_eV": {"initial_state": -0.61, "final_state": -0.02}}, {"atom": "Si88", "which": "bonded to the added Al", "place": "1.7 Å into the Si₀.₇₅Ge₀.₂₅ from interface 1", "bonds_angstrom": {"Si96": 2.331, "Si75": 2.342, "Al290": 2.372, "Ge80": 2.436}, "iao_charge": -0.25, "Si 2p shift, eV": {"HSE06": -0.42, "r²SCAN": -0.42, "PBEsol": -0.38}, "parts_of_PBEsol's_shift_eV": {"initial_state": -0.45, "final_state": 0.07}, "change_eV": {"HSE06": -0.27, "r²SCAN": -0.28, "PBEsol": -0.25}, "parts_of_PBEsol's_change_eV": {"initial_state": -0.19, "final_state": -0.06}}], "near_atoms_angstrom": {"Al290": [0.0, 0.0, 0.0], "O97": [-1.07, -1.15, 0.66], "Si88": [-1.01, 1.85, -1.09], "Ge81": [1.81, -1.01, -1.19], "O129": [-0.58, 0.77, 2.8], "Si94": [-2.13, -2.27, 0.16], "O272": [1.22, -1.18, 2.96], "Ge80": [-2.39, 0.37, -2.45], "Ge73": [0.36, -2.41, -2.55], "Si217": [-0.24, -0.67, 3.52], "Si96": [-2.51, 2.75, 0.45], "Si90": [2.84, -2.66, 0.05], "O107": [-1.84, 2.95, 1.94], "Si75": [0.37, 3.09, -2.52], "Si175": [-0.9, 2.34, 3.12], "Si76": [3.15, 0.42, -2.48], "Si85": [-3.77, -1.03, -1.02]}, "PBEsol's initial-state changes of the near atoms' lines, with no hole, eV": {"O97 1s": -0.61, "Si88 2p": -0.19, "Ge81 2p": -0.08, "O129 1s": 0.35, "Si94 2p": -0.28, "O272 1s": 0.13, "Ge80 2p": 0.02, "Ge73 2p": 0.02, "Si217 2p": 0.19, "Si96 2p": -0.05, "Si90 2p": -0.07, "O107 1s": 0.01, "Si75 2p": -0.04, "Si175 2p": 0.11, "Si76 2p": -0.04, "Si85 2p": -0.04}}], "agreement_of_the_functionals_on_the_changes": {"margin": 0.1, "all methods": {"on_each_atom's_sign": {"agree": 2, "disagree": 0}, "on_each_pair's_order": {"agree": 1, "disagree": 0}}, "r²SCAN against HSE06": {"on_each_atom's_sign": {"agree": 2, "disagree": 0}, "on_each_pair's_order": {"agree": 1, "disagree": 0}, "mean_difference": -0.005, "mean_absolute_difference_as_percent_of_the_mean_size": 1.1, "mean_absolute_difference_in_changes_between_atoms_as_percent_of_their_mean_size": 2.6}, "PBEsol against HSE06": {"on_each_atom's_sign": {"agree": 2, "disagree": 0}, "on_each_pair's_order": {"agree": 1, "disagree": 0}, "mean_difference": 0.02, "mean_absolute_difference_as_percent_of_the_mean_size": 4.3, "mean_absolute_difference_in_changes_between_atoms_as_percent_of_their_mean_size": 0.0}}, "median minutes for one hole on 32 CPUs, with each functional starting from the last one's orbitals": {"PBEsol": 14.6, "r²SCAN": 11.9, "HSE06": 70.8}, "run_times": ["single points of the ground state in VASP, in PBEsol, then r²SCAN, then HSE06, 2 runs (288 to 289 atoms): 5,301 to 5,598 s each on 32 vCPUs (AMD EPYC, Intel Xeon).", "single points with a core hole in VASP, in PBEsol, then r²SCAN, then HSE06, 21 runs (288 to 289 atoms): 3,864 to 10,759 s each on 32 vCPUs (AMD EPYC, Intel Xeon).", "single points with a core hole and no empty bands in VASP, from PBEsol's ground state, in PBEsol, then r²SCAN, 3 runs (289 atoms): 1,570 to 3,064 s each on 32 vCPUs (AMD EPYC, Intel Xeon)."]}